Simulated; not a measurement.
{"series": "Selective deposition: AlMe₂(OiPr) [isopropoxodimethylaluminium], with no inhibitor, on two surfaces. The first is bare Cu(111), and the second is each member in turn", "what_changes": "the second surface", "about": "These values are gathered from the members' own records, and the series may have further members that aren't given here. A pair of members is compared in the methods that have both. The methods disagree on it if two put it in opposite orders, each by more than any stated margin, and it's otherwise too close to tell if one is within that margin. Signs are counted likewise. A percentage is null where the mean size is within the margin. Agreement between methods doesn't show that they're right.", "quantities": [{"quantity": "log₁₀ of the precursor's uptake on the first surface over that on the second, at 250 °C", "methods_and_checks": ["Plane-wave PAW DFT, on periodic slabs. Learned potentials quenched any glass and proposed the poses and paths, and r²SCAN+rVV10 refined the lowest, so it gives the structures, bond lengths and charges. The other functionals' energies are single points on those structures, with hybrids only where the slab has a gap. A lower pose or path may exist, and only a few sorts of first reaction were searched. Rates are by transition-state theory, with the precursor at 10 Pa, and some vibrations only estimated. They can't exceed the collisions, so methods that reach that limit agree whatever their barriers. The precursor's uptake is how often an empty site gains it for at least a second. Where the bound molecule stays that long, every collision is assumed to count, less any that a calculated saddle before that state turns back. Otherwise it's the collisions times the chance of its likeliest reaction that leaves its central atom there. It has a range where a product can fall back or carry that atom off, or where the whole molecule, if it ignored its neighbours, would fill most sites but leaves within a second, as the further step that uses that state up takes a second or no time. Where r²SCAN+rVV10 has a by-product leave within that second, its calculated exit is the further step, and gives no range. A method that gives a member such a range has no value for it, so the tallies leave it out, and can overstate the agreement. An H that splits off on a metal is assumed not to return. rev-vdW-DF2 and optB88-vdW are close kin, so their agreement shows little. A star marks what is bound to the surface, and ·H a molecule or ligand that has taken up a hydrogen. This method's transition states missed our check against measurements: r²SCAN+rVV10 put 18 of 19, mostly of small molecules on silicon and metals, lower against the gas than experiments do, and was off by 0.38 eV on average (76% of their mean size, or 3.7 decades in a rate at 250 °C), and rev-vdW-DF2 by 0.30 eV (59%). A second check judged r²SCAN+rVV10's mean errors by pass marks that we fixed beforehand. Its measurements are mostly of small molecules, and its desorptions mostly of weakly bound ones, near 200 K. The 55 free-energy barriers to desorption from metals were 22% off, mostly too high, which passes, but is no better than guessing one value for all (rev-vdW-DF2 was 30% off, mostly too low, and misses). Without Au and Ag r²SCAN+rVV10's error is 32%, which would miss. The 31 on bare oxides and graphite were 18% off, which passes (rev-vdW-DF2 was 29% off, and misses). The 20 prefactors of desorption were 1.5 decades off, mostly too high, which only just passes, but is no better than guessing one value for all. The 16 free-energy barriers to a first reaction on metals were 26% off, mostly too low, which misses (rev-vdW-DF2 was 26% off, mostly too low, and misses). The 14 free-energy barriers to a layer's decomposition on metals were 51% off, mostly too high, which misses, and is no better than guessing one value for all (rev-vdW-DF2 was 50% off, and misses). The worst was four times too high, in a perfect layer that left its fragments no free site, and 3 more layers gave no value. The 10 chances that a precursor reacts at a collision were 4.2 decades off, too high in 8, which misses, and is no better than guessing one value for all (rev-vdW-DF2 was 4.0 decades off, too high in 8, and misses). About half of those references are our estimates from the dose that saturates a face, whereas the calculation is for its best site. The 12 chances that H₂ or CH₄ reacts at a collision with a metal were 1.6 decades off, too high in 12, which passes (rev-vdW-DF2 was 1.0 decades off, too high in 10, and passes). The 43 full layers' densities were 27% off, which misses. On metals the outcome was right for 42 of 43 molecules that react on heating, and 18 of 27 that leave whole, which misses. Another 5 of its slowest cases hadn't ended. No rate was checked for a precursor of Mo, Ru or Hf, on a native oxide, or for any precursor on a layer. Such calculations failed our test of whether they predict a measured selectivity. A kinetic rule, which we fixed beforehand, turned their energies into a call of growth on one surface, on the other, or with no selectivity. It was right for 22 of 50 published cases (44%), where always saying “no selectivity” is right for 25. Of the 25 selective cases it got 6 and had 3 backwards, and it called 9 of the other 25 selective. Where all the functionals agreed it was right for 19 of 38. On 24 further cases it got 11, as does that same guess. This tests the slabs, the energies and that rule together, and says nothing of any one energy's accuracy. The simpler comparisons of rates that are given here weren't tested themselves, and neither they nor the methods' agreement should be read as a forecast of whether or where a film grows. Each surface is one small, ideal patch, which is taken to stay as it is. A rate is that of the most reactive site that was found, however scarce, so a face with few such sites can seem as reactive as one with many. Steps, grain boundaries, dirt, later reactions, the precursor's decomposition in the gas and the growth of nuclei are left out, so a ratio of first steps' rates isn't a film's selectivity."], "members": [{"member": "amorphous Al₂O₃ with 7.2 OH per nm²", "note": "By r²SCAN+rVV10, on Cu(111) the precursor is taken up by reacting (AlMe₂(OiPr) → C₅H₁₂AlO* + H*, by C–H scission), at about 10^4 s⁻¹. On Cu(111) that holds only if the H that it loses doesn't return. On Al₂O₃ the precursor binds by 2.7 eV and stays, and is assumed to be taken up at every collision, which is an upper limit, as any barrier on its way in is left out. Its calculated uptake is within tenfold on the two by r²SCAN+rVV10 and optB88-vdW, but left undecided between the two by rev-vdW-DF2. It's over 1 s⁻¹ on both by all 3 methods. Its binding on Al₂O₃ has these doubts. One of the face's protons moved to, or well towards, another atom under the bound molecule. The binding includes that, and no barrier to it was searched for.", "r²SCAN+rVV10": 0.0, "optB88-vdW": -0.6}, {"member": "amorphous HfO₂ with 6.7 OH per nm²", "note": "By r²SCAN+rVV10, on Cu(111) the precursor is taken up by reacting (AlMe₂(OiPr) → C₅H₁₂AlO* + H*, by C–H scission), at about 10^4 s⁻¹. On Cu(111) that holds only if the H that it loses doesn't return. On HfO₂ the precursor binds by 2.8 eV and stays, and is assumed to be taken up at every collision, which is an upper limit, as any barrier on its way in is left out. On HfO₂ the face has to rearrange to reach its bound state. Its calculated uptake is within tenfold on the two by r²SCAN+rVV10 and optB88-vdW, but left undecided between the two by rev-vdW-DF2. It's over 1 s⁻¹ on both by all 3 methods. Its binding on HfO₂ has these doubts. The face has rearranged under the bound molecule, in that 2 of its Hf–O bonds parted. The binding includes that, and no barrier to it was searched for.", "r²SCAN+rVV10": 0.0, "optB88-vdW": -0.6}, {"member": "amorphous SiO₂ with 4.1 OH per nm²", "note": "By r²SCAN+rVV10, on Cu(111) the precursor is taken up by reacting (AlMe₂(OiPr) → C₅H₁₂AlO* + H*, by C–H scission), at about 10^4 s⁻¹. On Cu(111) that holds only if the H that it loses doesn't return. On SiO₂ the precursor is taken up by reacting (O–H* + AlMe₂(OiPr) → O–AlMe₂* + iPrOH), at about 10^4 s⁻¹. On SiO₂ DFT didn't search for a barrier on the way to that path's start, so the rate may be too high. Its calculated uptake is within tenfold on the two by r²SCAN+rVV10 and optB88-vdW, but left undecided between the two by rev-vdW-DF2. It's over 1 s⁻¹ on both by all 3 methods.", "r²SCAN+rVV10": 0.0, "optB88-vdW": -0.6}, {"member": "amorphous Si₃N₄ with 4.3 NH₂ and 4.3 NH per nm²", "note": "By r²SCAN+rVV10, on Cu(111) the precursor is taken up by reacting (AlMe₂(OiPr) → C₅H₁₂AlO* + H*, by C–H scission), at about 10^4 s⁻¹. On Cu(111) that holds only if the H that it loses doesn't return. On Si₃N₄ the precursor is taken up by reacting (N–H* + AlMe₂(OiPr) → N–AlMe₂* + iPrOH), at about 10^4 s⁻¹. Its calculated uptake is within tenfold on the two by r²SCAN+rVV10 and optB88-vdW, but left undecided between the two by rev-vdW-DF2. It's over 1 s⁻¹ on both by all 3 methods. Its reaction on Si₃N₄ has these doubts. Its top is that of an earlier step, on the one way that DFT traced back from its path's start, and another way might be lower.", "r²SCAN+rVV10": 0.0, "optB88-vdW": -0.6}, {"member": "methylated amorphous SiO₂ (a model of SiOCH), with 2.8 Si–CH₃ and 1.4 OH per nm²", "note": "By r²SCAN+rVV10, on Cu(111) the precursor is taken up by reacting (AlMe₂(OiPr) → C₅H₁₂AlO* + H*, by C–H scission), at about 10^4 s⁻¹. On Cu(111) that holds only if the H that it loses doesn't return. On SiOCH the precursor is taken up by reacting (O–H* + AlMe₂(OiPr) → O–AlMe₂* + iPrOH), at about 10^4 s⁻¹. On SiOCH DFT didn't search for a barrier on the way to that path's start, so the rate may be too high. Its calculated uptake is within tenfold on the two by r²SCAN+rVV10 and optB88-vdW, but left undecided between the two by rev-vdW-DF2. It's over 1 s⁻¹ on both by all 3 methods.", "r²SCAN+rVV10": 0.0, "optB88-vdW": -0.6}], "agreement": {"margin": 1.0, "optB88-vdW against r²SCAN+rVV10": {"on_each_member's_sign": {"agree": 0, "disagree": 0, "too_close_to_tell": 5}, "on_each_pair's_order": {"agree": 0, "disagree": 0, "too_close_to_tell": 10}, "mean_difference": -0.6, "mean_absolute_difference_as_percent_of_the_mean_size": null, "mean_absolute_difference_in_changes_between_members_as_percent_of_their_mean_size": null}}}, {"quantity": "the precursor's binding energy on the first clean surface less that on the second, in eV, which is negative where the first binds it more strongly", "methods_and_checks": ["Plane-wave PAW DFT, on periodic slabs. Learned potentials quenched any glass and proposed the poses and paths, and r²SCAN+rVV10 refined the lowest, so it gives the structures, bond lengths and charges. The other functionals' energies are single points on those structures, with hybrids only where the slab has a gap. A lower pose or path may exist, and only a few sorts of first reaction were searched. This method's transition states missed our check against measurements: r²SCAN+rVV10 put 18 of 19, mostly of small molecules on silicon and metals, lower against the gas than experiments do, and was off by 0.38 eV on average (76% of their mean size, or 3.7 decades in a rate at 250 °C), and rev-vdW-DF2 by 0.30 eV (59%). A second check judged r²SCAN+rVV10's mean errors by pass marks that we fixed beforehand. Its measurements are mostly of small molecules, and its desorptions mostly of weakly bound ones, near 200 K. The 55 free-energy barriers to desorption from metals were 22% off, mostly too high, which passes, but is no better than guessing one value for all (rev-vdW-DF2 was 30% off, mostly too low, and misses). Without Au and Ag r²SCAN+rVV10's error is 32%, which would miss. The 31 on bare oxides and graphite were 18% off, which passes (rev-vdW-DF2 was 29% off, and misses). The 20 prefactors of desorption were 1.5 decades off, mostly too high, which only just passes, but is no better than guessing one value for all. The 16 free-energy barriers to a first reaction on metals were 26% off, mostly too low, which misses (rev-vdW-DF2 was 26% off, mostly too low, and misses). The 14 free-energy barriers to a layer's decomposition on metals were 51% off, mostly too high, which misses, and is no better than guessing one value for all (rev-vdW-DF2 was 50% off, and misses). The worst was four times too high, in a perfect layer that left its fragments no free site, and 3 more layers gave no value. The 10 chances that a precursor reacts at a collision were 4.2 decades off, too high in 8, which misses, and is no better than guessing one value for all (rev-vdW-DF2 was 4.0 decades off, too high in 8, and misses). About half of those references are our estimates from the dose that saturates a face, whereas the calculation is for its best site. The 12 chances that H₂ or CH₄ reacts at a collision with a metal were 1.6 decades off, too high in 12, which passes (rev-vdW-DF2 was 1.0 decades off, too high in 10, and passes). The 43 full layers' densities were 27% off, which misses. On metals the outcome was right for 42 of 43 molecules that react on heating, and 18 of 27 that leave whole, which misses. Another 5 of its slowest cases hadn't ended. No rate was checked for a precursor of Mo, Ru or Hf, on a native oxide, or for any precursor on a layer. These are calculated steps on ideal slabs, and no forecast of whether or where a film grows, even where the methods agree. A rule that we built on such steps called 22 of 50 published cases of selective deposition rightly (44%), where always saying “no selectivity” gets 25."], "members": [{"member": "amorphous Al₂O₃ with 7.2 OH per nm²", "note": "Its binding on Al₂O₃ has these doubts. One of the face's protons moved to, or well towards, another atom under the bound molecule. The binding includes that, and no barrier to it was searched for.", "r²SCAN+rVV10": 1.11, "rev-vdW-DF2": 1.17, "optB88-vdW": 1.3}, {"member": "amorphous HfO₂ with 6.7 OH per nm²", "note": "Its binding on HfO₂ has these doubts. The face has rearranged under the bound molecule, in that 2 of its Hf–O bonds parted. The binding includes that, and no barrier to it was searched for.", "r²SCAN+rVV10": 1.2, "rev-vdW-DF2": 1.16, "optB88-vdW": 1.37}, {"member": "amorphous SiO₂ with 4.1 OH per nm²", "r²SCAN+rVV10": 0.26, "rev-vdW-DF2": 0.48, "optB88-vdW": 0.64}, {"member": "amorphous Si₃N₄ with 4.3 NH₂ and 4.3 NH per nm²", "r²SCAN+rVV10": 0.43, "rev-vdW-DF2": 0.62, "optB88-vdW": 0.71}, {"member": "methylated amorphous SiO₂ (a model of SiOCH), with 2.8 Si–CH₃ and 1.4 OH per nm²", "r²SCAN+rVV10": -0.09, "rev-vdW-DF2": -0.11, "optB88-vdW": 0.11}], "agreement": {"margin": 0.05, "all methods": {"on_each_member's_sign": {"agree": 4, "disagree": 1}, "on_each_pair's_order": {"agree": 9, "disagree": 0, "too_close_to_tell": 1}}, "rev-vdW-DF2 against r²SCAN+rVV10": {"on_each_member's_sign": {"agree": 5, "disagree": 0}, "on_each_pair's_order": {"agree": 9, "disagree": 0, "too_close_to_tell": 1}, "mean_difference": 0.082, "mean_absolute_difference_as_percent_of_the_mean_size": 17.2, "mean_absolute_difference_in_changes_between_members_as_percent_of_their_mean_size": 21.3}, "optB88-vdW against r²SCAN+rVV10": {"on_each_member's_sign": {"agree": 4, "disagree": 1}, "on_each_pair's_order": {"agree": 10, "disagree": 0}, "mean_difference": 0.244, "mean_absolute_difference_as_percent_of_the_mean_size": 39.5, "mean_absolute_difference_in_changes_between_members_as_percent_of_their_mean_size": 14.9}}}]}